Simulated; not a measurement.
{"material": "PdSn₃ on 3C-SiC(001)", "family": "contacts to silicon carbide", "design": {"semiconductor": "3C-SiC", "face": "(001)", "contact": "PdSn3"}, "name": "PdSn₃ on 3C-SiC(001)", "semiconductor": "3C-SiC", "semiconductor_face": "(001)", "contact": "PdSn3", "contact_structure": "relaxed from COD 1536193", "contact_space_group": "Cmce", "spin": "none, so any magnetic order is left out", "terminating_element": null, "segregated_element": null, "method": "Periodic cells of alternating semiconductor and contact, each with two interfaces and its own orientation of the contact, which takes the strain. The learned potential PET-MAD chose each cell's endings and arrangement. Our DFT code then relaxed all but the semiconductor's middle in r²SCAN (PAW, 480 eV). A barrier joins r²SCAN's Fermi level to the bulk's HSE06 band edges through the electrostatic potential in that middle, with spin–orbit coupling in the valence edge. It and the interface energy are means of the cell's two interfaces. The interface energy is against the bulk semiconductor and the strained contact, whose strain energy is the learned potential's, at the chemical potentials given, which are in the middle of any range that is left free, and against the pure element for any added atoms. That with no reservoir has each cell at the potentials that favour it least, of those that the two crystals allow. A relaxation has settled once its forces are under 0.12 eV/Å and the next step promises under 0.03 eV, or once they are under 0.35 eV/Å and two steps have gained under 0.03 eV.", "check_against_measurements": {"summary": "This method failed its comparison with measurements on such contacts. Against 8 published barriers of cleanly laid or reacted contacts on bare 6H-SiC, it was 0.39 eV off (root mean square), and 0.18 eV too high on average. Seven more, on oxygen-covered 3C-SiC, were 0.71 eV too low. Over all 15, the difference between two contacts was 0.51 eV off, which is worse than the 0.41 eV of predicting none, and had the right sign in only 12 of 23 pairs that differ by 0.2 eV or more. Most compounds, and interface energies, are unchecked. The calculated gaps are 0.11 to 0.14 eV under the measured ones in Hara's thesis (Kyoto University). So these values are this method's, and aren't known to be a real contact's.", "properties": {}}, "notes": ["every interface is clean and at 0 K; the search lets the outer 3 to 4 Å of each crystal mix, which for a reactive metal can take up most or all of the contact, as that may be only 11 Å thick", "the search is short and can miss the lowest arrangement, and the barriers have no image lowering or band bending", "the k-mesh is shifted to leave out the zone's centre, so states at a band's very edge aren't sampled; a negative barrier means that the Fermi level lies in the band, and its size is rough", "VASP supplied the band edges' small steps from the k-mesh to the true extrema, and the spin–orbit shift"], "electron_barrier_eV": 0.68, "hole_barrier_eV": 1.54, "hse06_band_gap_eV": 2.22, "interface_energy_J_per_m2": 1.26, "interface_energy_with_no_reservoir_J_per_m2": 2.0, "values_are": "means over the cells", "cells_without_a_result": 0, "barrier_standard_error_eV": 0.14, "barrier_standard_error_is": "from the 0.27 eV by which such a contact's cells usually scatter", "chemical_potentials_against_the_elements_eV": {"Si": -0.36, "C": -0.36, "Pd": -0.6, "Sn": -0.2}, "cells": [{"contact_face": "(100)", "contact_strains_percent": [-5.0, -5.8], "area_angstrom2": 37.9, "formula": "C36Pd13Si40Sn24", "electron_barrier_eV": 0.93, "hole_barrier_eV": 1.29, "interface_energy_J_per_m2": 0.96, "rough_electron_barriers_at_the_semiconductors_upper_and_lower_faces_from_the_field_in_its_middle_eV": [1.0, 0.86], "k_mesh": [4, 4, 1], "largest_force_eV_per_angstrom": 0.112, "relaxation_settled": true, "thickest_mixed_layer_angstrom": 0.0, "contact_atoms": 37, "contact_atoms_over_3.6_angstrom_from_the_semiconductors": 30, "structure_from_the_learned_potential": {"lattice_angstrom": [[6.157, 0.0, 0.0], [0.0, 6.157, 0.0], [0.01, 3.042, 42.395]], "species": ["Pd", "Pd", "Sn", "Sn", "Sn", "Sn", "Pd", "Pd", "Pd", "Si", "Si", "Si", "Si", "C", "C", "C", "C", "Si", "Si", "Si", "Si", "C", "C", "C", "C", "Si", "Si", "Si", "Si", "C", "C", "C", "C", "Si", "Si", "Si", "Si", "C", "C", "C", "C", "Si", "Si", "Si", "Si", "C", "C", "C", "C", "Si", "Si", "Si", "Si", "C", "C", "C", "C", "Si", "Si", "Si", "Si", "C", "C", "C", "C", "Si", "Si", "Si", "Si", "C", "C", "C", "C", "Si", "Si", "Si", "Si", "C", "C", "C", "C", "Si", "Si", "Si", "Si", "Pd", "Pd", "Pd", "Pd", "Sn", "Sn", "Sn", "Sn", "Sn", "Sn", "Sn", "Sn", "Pd", "Pd", "Sn", "Sn", "Sn", "Sn", "Pd", "Pd", "Sn", "Sn", "Sn", "Sn", "Sn", "Sn", "Sn", "Sn"], "cartesian_positions_angstrom": [[-0.0, 1.547, -15.751], [3.077, 4.625, -15.749], [4.599, 3.05, -13.939], [1.568, 0.046, -13.937], [4.586, 0.058, -13.921], [1.582, 3.032, -13.92], [0.004, 4.628, -12.218], [3.081, 4.624, -12.096], [6.154, 1.551, -12.044], [1.772, 1.545, -10.375], [4.381, 1.544, -10.374], [1.506, 4.623, -10.343], [4.652, 4.622, -10.343], [4.607, 6.163, -9.26], [1.547, 3.082, -9.26], [4.607, 3.082, -9.259], [1.547, 6.164, -9.261], [6.156, 0.016, -8.189], [6.156, 3.072, -8.189], [3.077, 6.152, -8.162], [3.077, 3.092, -8.161], [6.155, 4.622, -7.098], [6.156, 1.543, -7.084], [3.077, 1.543, -7.08], [3.078, 4.622, -7.068], [4.622, 4.62, -5.992], [4.618, 1.542, -5.992], [1.534, 4.62, -5.993], [1.537, 1.542, -5.991], [1.537, 0.002, -4.9], [1.537, 3.081, -4.899], [4.619, 0.002, -4.9], [4.619, 3.08, -4.899], [3.079, 3.079, -3.81], [3.079, 0.0, -3.81], [6.157, 3.079, -3.81], [6.157, 0.0, -3.81], [3.079, 4.618, -2.721], [3.079, 1.539, -2.721], [6.157, 4.618, -2.721], [6.157, 1.539, -2.721], [4.618, 1.539, -1.633], [4.618, 4.618, -1.633], [1.539, 1.539, -1.633], [1.539, 4.618, -1.633], [4.618, 3.079, -0.544], [4.618, 0.0, -0.544], [1.539, 3.079, -0.544], [1.539, 0.0, -0.544], [0.0, 0.0, 0.544], [0.0, 3.079, 0.544], [3.079, 0.0, 0.544], [3.079, 3.079, 0.544], [0.0, 1.539, 1.633], [0.0, 4.618, 1.633], [3.079, 1.539, 1.633], [3.079, 4.618, 1.633], [1.539, 4.618, 2.721], [1.539, 1.539, 2.721], [4.618, 4.618, 2.721], [4.618, 1.539, 2.721], [1.539, 0.0, 3.81], [1.539, 3.079, 3.81], [4.618, 0.0, 3.81], [4.618, 3.079, 3.81], [3.079, 3.078, 4.9], [3.079, -0.002, 4.9], [6.157, 3.077, 4.9], [6.157, -0.001, 4.9], [3.078, 4.616, 5.993], [3.078, 1.538, 5.992], [6.157, 1.537, 5.992], [6.158, 4.616, 5.993], [1.54, 4.615, 7.084], [1.54, 1.536, 7.084], [4.618, 1.537, 7.084], [4.618, 4.616, 7.083], [1.538, 6.154, 8.172], [1.54, 3.075, 8.172], [4.617, -0.002, 8.172], [4.619, 3.076, 8.172], [3.078, 6.152, 9.275], [0.002, 3.073, 9.275], [6.156, 6.153, 9.275], [3.081, 3.074, 9.275], [3.078, 1.532, 11.091], [6.156, 4.61, 11.091], [3.079, 4.61, 11.094], [6.157, 1.531, 11.094], [1.552, -0.0, 12.883], [1.528, 3.079, 12.883], [4.606, 3.06, 12.885], [4.63, 6.139, 12.883], [2.007, 0.456, 15.798], [1.077, 3.537, 15.801], [5.08, 5.686, 15.799], [4.16, 2.608, 15.802], [3.081, 4.607, 17.368], [0.006, 1.526, 17.367], [5.128, 3.572, 19.004], [2.05, 2.558, 19.002], [4.116, 0.494, 19.004], [1.035, 5.638, 19.005], [3.08, 4.599, 20.613], [0.008, 1.525, 20.619], [5.064, 5.71, 22.219], [4.171, 2.629, 22.211], [1.992, 0.416, 22.214], [1.093, 3.498, 22.227], [5.091, 0.43, 25.135], [4.162, 3.504, 25.111], [2.008, 5.676, 25.11], [1.082, 2.591, 25.136]]}, "structure_relaxed_in_r2scan": {"lattice_angstrom": [[6.157, 0.0, 0.0], [0.0, 6.157, 0.0], [0.003, 3.069, 41.968]], "species": ["Pd", "Pd", "Sn", "Sn", "Sn", "Sn", "Pd", "Pd", "Pd", "Si", "Si", "Si", "Si", "C", "C", "C", "C", "Si", "Si", "Si", "Si", "C", "C", "C", "C", "Si", "Si", "Si", "Si", "C", "C", "C", "C", "Si", "Si", "Si", "Si", "C", "C", "C", "C", "Si", "Si", "Si", "Si", "C", "C", "C", "C", "Si", "Si", "Si", "Si", "C", "C", "C", "C", "Si", "Si", "Si", "Si", "C", "C", "C", "C", "Si", "Si", "Si", "Si", "C", "C", "C", "C", "Si", "Si", "Si", "Si", "C", "C", "C", "C", "Si", "Si", "Si", "Si", "Pd", "Pd", "Pd", "Pd", "Sn", "Sn", "Sn", "Sn", "Sn", "Sn", "Sn", "Sn", "Pd", "Pd", "Sn", "Sn", "Sn", "Sn", "Pd", "Pd", "Sn", "Sn", "Sn", "Sn", "Sn", "Sn", "Sn", "Sn"], "cartesian_positions_angstrom": [[0.001, 1.539, -15.648], [3.08, 4.619, -15.672], [4.608, 3.051, -13.827], [1.551, 0.024, -13.828], [4.563, 0.065, -13.792], [1.597, 3.01, -13.791], [0.001, 4.616, -12.18], [3.08, 4.616, -12.108], [6.159, 1.536, -12.05], [1.787, 1.537, -10.376], [4.37, 1.541, -10.381], [1.504, 4.612, -10.335], [4.656, 4.618, -10.336], [4.604, 6.164, -9.268], [1.554, 3.07, -9.26], [4.6, 3.072, -9.268], [1.555, 6.159, -9.268], [6.157, 0.02, -8.199], [6.153, 3.06, -8.195], [3.079, 6.151, -8.16], [3.08, 3.085, -8.155], [6.157, 4.621, -7.112], [6.154, 1.538, -7.086], [3.075, 1.537, -7.076], [3.074, 4.621, -7.071], [4.624, 4.616, -5.998], [4.616, 1.543, -5.991], [1.528, 4.619, -5.994], [1.535, 1.542, -5.991], [1.537, 0.002, -4.903], [1.537, 3.081, -4.902], [4.62, -0.001, -4.906], [4.62, 3.082, -4.901], [3.079, 3.079, -3.81], [3.079, 0.0, -3.81], [6.157, 3.079, -3.81], [6.157, 0.0, -3.81], [3.079, 4.618, -2.721], [3.079, 1.539, -2.721], [6.157, 4.618, -2.721], [6.157, 1.539, -2.721], [4.618, 1.539, -1.633], [4.618, 4.618, -1.633], [1.539, 1.539, -1.633], [1.539, 4.618, -1.633], [4.618, 3.079, -0.544], [4.618, 0.0, -0.544], [1.539, 3.079, -0.544], [1.539, 0.0, -0.544], [0.0, 0.0, 0.544], [0.0, 3.079, 0.544], [3.079, 0.0, 0.544], [3.079, 3.079, 0.544], [0.0, 1.539, 1.633], [0.0, 4.618, 1.633], [3.079, 1.539, 1.633], [3.079, 4.618, 1.633], [1.539, 4.618, 2.721], [1.539, 1.539, 2.721], [4.618, 4.618, 2.721], [4.618, 1.539, 2.721], [1.539, 0.0, 3.81], [1.539, 3.079, 3.81], [4.618, 0.0, 3.81], [4.618, 3.079, 3.81], [3.078, 3.08, 4.903], [3.079, -0.001, 4.903], [6.157, 3.078, 4.902], [6.157, 0.001, 4.902], [3.078, 4.618, 5.993], [3.08, 1.539, 5.99], [6.156, 1.539, 5.991], [6.158, 4.618, 5.99], [1.539, 4.617, 7.084], [1.539, 1.539, 7.081], [4.618, 1.539, 7.084], [4.618, 4.618, 7.083], [1.537, 6.158, 8.167], [1.541, 3.076, 8.167], [4.616, -0.0, 8.168], [4.62, 3.078, 8.168], [3.077, 6.149, 9.264], [0.003, 3.072, 9.264], [6.155, 6.162, 9.265], [3.081, 3.085, 9.264], [3.079, 1.538, 11.096], [6.158, 4.617, 11.094], [3.08, 4.617, 11.08], [6.158, 1.538, 11.086], [1.541, -0.011, 12.886], [1.542, 3.068, 12.887], [4.618, 3.085, 12.887], [4.618, 6.163, 12.887], [1.992, 0.455, 15.74], [1.098, 3.537, 15.744], [5.065, 5.684, 15.742], [4.172, 2.609, 15.74], [3.082, 4.61, 17.327], [0.004, 1.531, 17.317], [5.17, 3.61, 18.824], [2.09, 2.525, 18.827], [4.075, 0.535, 18.827], [0.995, 5.607, 18.824], [3.083, 4.608, 20.395], [0.004, 1.529, 20.404], [5.031, 5.738, 21.951], [4.223, 2.668, 21.962], [1.945, 0.39, 21.961], [1.136, 3.476, 21.95], [4.234, -0.396, 24.776], [5.007, 2.687, 24.794], [1.159, 6.527, 24.796], [1.93, 3.454, 24.776]]}}, {"contact_face": "(001)", "contact_strains_percent": [6.5, -5.0], "area_angstrom2": 56.9, "formula": "C60Pd15Si66Sn30", "electron_barrier_eV": 0.73, "hole_barrier_eV": 1.49, "interface_energy_J_per_m2": 1.26, "k_mesh": [6, 4, 1], "largest_force_eV_per_angstrom": 0.074, "relaxation_settled": true, "thickest_mixed_layer_angstrom": 0.0, "contact_atoms": 45, "contact_atoms_over_3.6_angstrom_from_the_semiconductors": 33, "structure_from_the_learned_potential": {"lattice_angstrom": [[-6.157, 0.0, 0.0], [-3.079, -9.236, 0.0], [-1.417, 4.58, 41.57]], "species": ["Pd", "Pd", "Sn", "Sn", "Sn", "Sn", "Sn", "Sn", "Pd", "Pd", "Pd", "Pd", "Si", "Si", "Si", "Si", "Si", "Si", "C", "C", "C", "C", "C", "C", "Si", "Si", "Si", "Si", "Si", "Si", "C", "C", "C", "C", "C", "C", "Si", "Si", "Si", "Si", "Si", "Si", "C", "C", "C", "C", "C", "C", "Si", "Si", "Si", "Si", "Si", "Si", "C", "C", "C", "C", "C", "C", "Si", "Si", "Si", "Si", "Si", "Si", "C", "C", "C", "C", "C", "C", "Si", "Si", "Si", "Si", "Si", "Si", "C", "C", "C", "C", "C", "C", "Si", "Si", "Si", "Si", "Si", "Si", "C", "C", "C", "C", "C", "C", "Si", "Si", "Si", "Si", "Si", "Si", "C", "C", "C", "C", "C", "C", "Si", "Si", "Si", "Si", "Si", "Si", "C", "C", "C", "C", "C", "C", "Si", "Si", "Si", "Si", "Si", "Si", "C", "C", "C", "C", "C", "C", "Si", "Si", "Si", "Si", "Si", "Si", "Pd", "Pd", "Pd", "Sn", "Sn", "Sn", "Sn", "Sn", "Sn", "Pd", "Pd", "Sn", "Sn", "Sn", "Sn", "Sn", "Sn", "Pd", "Pd", "Sn", "Sn", "Sn", "Sn", "Sn", "Sn", "Pd", "Pd", "Sn", "Sn", "Sn", "Sn", "Sn", "Sn"], "cartesian_positions_angstrom": [[-6.311, -1.501, -15.511], [-3.244, -7.723, -15.523], [-5.314, -9.23, -14.298], [-7.45, -6.21, -14.107], [-4.355, -3.012, -14.127], [-1.112, -2.7, -13.203], [-4.206, -6.511, -13.229], [-5.319, 0.01, -12.937], [-6.128, -4.816, -12.158], [-3.049, -4.403, -12.172], [-6.225, -7.769, -12.095], [-3.148, -1.444, -12.097], [-4.401, -7.688, -10.371], [-1.324, -1.537, -10.369], [-4.595, -4.598, -10.351], [-7.683, -4.627, -10.35], [-4.843, -1.532, -10.343], [-7.928, -7.695, -10.342], [-4.601, -9.23, -9.276], [-4.601, -6.146, -9.267], [-1.522, -3.079, -9.267], [-7.709, -6.15, -9.254], [-4.629, -3.076, -9.254], [-4.648, 0.005, -9.241], [-3.08, 0.005, -8.211], [-3.073, -3.06, -8.191], [-6.152, -6.166, -8.192], [-3.08, -6.139, -8.157], [-6.158, -3.087, -8.158], [-3.086, -9.231, -8.146], [-6.155, -7.699, -7.097], [-3.076, -1.528, -7.097], [-6.156, -4.629, -7.082], [-3.078, -4.597, -7.082], [-6.162, -1.544, -7.07], [-3.083, -7.683, -7.07], [-4.614, -1.536, -5.995], [-7.693, -7.695, -5.994], [-4.623, -7.693, -5.99], [-4.617, -4.615, -5.99], [-1.544, -1.537, -5.99], [-7.696, -4.616, -5.991], [-1.54, -3.077, -4.899], [-1.542, 0.002, -4.899], [-4.617, -3.075, -4.9], [-4.616, 0.002, -4.902], [-7.696, -6.156, -4.901], [-4.619, -6.154, -4.899], [-6.157, -6.157, -3.81], [-6.157, -3.079, -3.81], [-3.079, -6.157, -3.81], [-3.079, -3.079, -3.81], [-3.079, 0.0, -3.81], [0.0, 0.0, -3.81], [-6.157, -4.618, -2.721], [-6.157, -1.539, -2.721], [-3.079, -4.618, -2.721], [-3.079, -1.539, -2.721], [-6.157, -7.696, -2.721], [-3.079, -7.696, -2.721], [-4.618, -7.696, -1.633], [-4.618, -4.618, -1.633], [-7.696, -7.696, -1.633], [-1.539, -4.618, -1.633], [-1.539, -1.539, -1.633], [-4.618, -1.539, -1.633], [-4.618, -6.157, -0.544], [-4.618, -3.079, -0.544], [-7.696, -6.157, -0.544], [-1.539, -3.079, -0.544], [-1.539, 0.0, -0.544], [-4.618, 0.0, -0.544], [-3.079, -9.236, 0.544], [-3.079, -6.157, 0.544], [-6.157, -9.236, 0.544], [-6.157, -6.157, 0.544], [-6.157, -3.079, 0.544], [-3.079, -3.079, 0.544], [-3.079, -7.696, 1.633], [-3.079, -4.618, 1.633], [-6.157, -7.696, 1.633], [-6.157, -4.618, 1.633], [-6.157, -1.539, 1.633], [-3.079, -1.539, 1.633], [-4.618, -1.539, 2.721], [-7.696, -7.696, 2.721], [-1.539, -1.539, 2.721], [-4.618, -7.696, 2.721], [-4.618, -4.618, 2.721], [-1.539, -4.618, 2.721], [-7.696, -9.236, 3.81], [-7.696, -6.157, 3.81], [-4.618, -9.236, 3.81], [-4.618, -6.157, 3.81], [-4.618, -3.079, 3.81], [-1.539, -3.079, 3.81], [-3.079, -3.084, 4.899], [-6.156, -9.233, 4.899], [-6.156, -3.084, 4.899], [-3.079, -9.234, 4.899], [-3.078, -6.159, 4.898], [-6.156, -6.158, 4.898], [-3.078, -1.541, 5.981], [-6.157, -1.541, 5.983], [-6.156, -7.691, 5.993], [-3.078, -4.627, 5.992], [-3.08, -7.692, 5.994], [-6.154, -4.626, 5.994], [-4.616, -1.542, 7.067], [-1.54, -1.545, 7.068], [-7.696, -7.694, 7.081], [-7.695, -4.626, 7.082], [-4.618, -7.686, 7.089], [-4.616, -4.635, 7.088], [-4.622, -9.236, 8.148], [-4.613, -3.087, 8.149], [-7.696, -9.238, 8.157], [-1.537, -3.086, 8.161], [-7.696, -6.161, 8.187], [-4.618, -6.16, 8.223], [-0.012, -0.016, 9.234], [-6.142, -3.074, 9.237], [-3.07, -0.015, 9.241], [-3.086, -3.074, 9.243], [-3.052, -6.165, 9.309], [-6.183, -6.159, 9.311], [-6.153, -1.545, 10.307], [-3.076, -1.544, 10.316], [-3.068, -7.732, 10.36], [-6.169, -4.594, 10.369], [-6.176, -7.725, 10.377], [-3.062, -4.601, 10.38], [-7.702, -8.174, 11.423], [-4.618, -1.411, 11.42], [-1.532, -1.674, 11.42], [-1.54, -4.143, 11.427], [-4.62, -7.687, 11.429], [-4.614, -4.652, 11.436], [-4.644, -3.101, 13.219], [-4.517, -9.242, 13.215], [-4.628, -6.186, 13.286], [-6.872, -4.654, 13.897], [-8.483, -7.619, 13.902], [-3.033, -1.548, 14.689], [-6.026, -1.45, 14.933], [-3.674, -4.72, 15.314], [-5.608, -7.762, 15.325], [-7.7, -6.246, 16.2], [-1.529, -3.315, 16.243], [-5.633, -4.703, 17.452], [-3.162, -1.503, 17.816], [-3.472, -7.726, 17.525], [-6.604, -7.732, 18.42], [-6.302, -1.51, 18.051], [-2.555, -4.674, 18.519], [-4.644, -3.098, 19.624], [-4.623, -6.203, 19.618], [-6.713, -4.627, 20.71], [-8.802, -7.776, 20.811], [-2.794, -1.479, 21.022], [-5.857, -1.509, 21.651], [-5.729, -7.715, 21.754], [-3.625, -4.651, 21.795], [-1.574, -3.106, 22.981], [-7.729, -6.192, 22.94], [-5.636, -4.651, 23.932], [-3.557, -1.458, 24.141], [-3.549, -7.803, 24.087], [-6.662, -7.776, 25.067], [-6.654, -1.484, 25.047], [-2.546, -4.655, 25.127]]}, "structure_relaxed_in_r2scan": {"lattice_angstrom": [[-6.157, 0.0, 0.0], [-3.079, -9.236, 0.0], [-1.401, 4.597, 41.554]], "species": ["Pd", "Pd", "Sn", "Sn", "Sn", "Sn", "Sn", "Sn", "Pd", "Pd", "Pd", "Pd", "Si", "Si", "Si", "Si", "Si", "Si", "C", "C", "C", "C", "C", "C", "Si", "Si", "Si", "Si", "Si", "Si", "C", "C", "C", "C", "C", "C", "Si", "Si", "Si", "Si", "Si", "Si", "C", "C", "C", "C", "C", "C", "Si", "Si", "Si", "Si", "Si", "Si", "C", "C", "C", "C", "C", "C", "Si", "Si", "Si", "Si", "Si", "Si", "C", "C", "C", "C", "C", "C", "Si", "Si", "Si", "Si", "Si", "Si", "C", "C", "C", "C", "C", "C", "Si", "Si", "Si", "Si", "Si", "Si", "C", "C", "C", "C", "C", "C", "Si", "Si", "Si", "Si", "Si", "Si", "C", "C", "C", "C", "C", "C", "Si", "Si", "Si", "Si", "Si", "Si", "C", "C", "C", "C", "C", "C", "Si", "Si", "Si", "Si", "Si", "Si", "C", "C", "C", "C", "C", "C", "Si", "Si", "Si", "Si", "Si", "Si", "Pd", "Pd", "Pd", "Sn", "Sn", "Sn", "Sn", "Sn", "Sn", "Pd", "Pd", "Sn", "Sn", "Sn", "Sn", "Sn", "Sn", "Pd", "Pd", "Sn", "Sn", "Sn", "Sn", "Sn", "Sn", "Pd", "Pd", "Sn", "Sn", "Sn", "Sn", "Sn", "Sn"], "cartesian_positions_angstrom": [[-6.305, -1.506, -15.443], [-3.237, -7.723, -15.508], [-5.343, -9.22, -14.308], [-7.369, -6.249, -14.2], [-4.289, -3.009, -14.168], [-1.03, -2.655, -13.099], [-4.129, -6.56, -13.142], [-5.303, -0.008, -12.856], [-6.147, -4.851, -12.188], [-3.045, -4.401, -12.185], [-6.224, -7.775, -12.122], [-3.136, -1.456, -12.122], [-4.446, -7.686, -10.357], [-1.38, -1.533, -10.353], [-4.609, -4.602, -10.363], [-7.691, -4.631, -10.357], [-4.793, -1.535, -10.333], [-7.886, -7.694, -10.334], [-4.595, -9.229, -9.27], [-4.602, -6.14, -9.269], [-1.521, -3.086, -9.271], [-7.719, -6.149, -9.258], [-4.64, -3.084, -9.26], [-4.653, 0.004, -9.243], [-3.083, 0.004, -8.209], [-3.078, -3.063, -8.196], [-6.156, -6.168, -8.196], [-3.086, -6.137, -8.155], [-6.163, -3.094, -8.155], [-3.083, -9.232, -8.139], [-6.156, -7.699, -7.1], [-3.078, -1.532, -7.101], [-6.16, -4.633, -7.082], [-3.081, -4.598, -7.082], [-6.162, -1.546, -7.072], [-3.083, -7.684, -7.07], [-4.615, -1.538, -5.994], [-7.693, -7.694, -5.993], [-4.624, -7.693, -5.99], [-4.62, -4.616, -5.99], [-1.545, -1.54, -5.991], [-7.698, -4.617, -5.99], [-1.541, -3.078, -4.9], [-1.542, 0.001, -4.902], [-4.618, -3.077, -4.902], [-4.616, 0.001, -4.904], [-7.696, -6.156, -4.901], [-4.619, -6.155, -4.9], [-6.157, -6.157, -3.81], [-6.157, -3.079, -3.81], [-3.079, -6.157, -3.81], [-3.079, -3.079, -3.81], [-3.079, 0.0, -3.81], [0.0, 0.0, -3.81], [-6.157, -4.618, -2.721], [-6.157, -1.539, -2.721], [-3.079, -4.618, -2.721], [-3.079, -1.539, -2.721], [-6.157, -7.696, -2.721], [-3.079, -7.696, -2.721], [-4.618, -7.696, -1.633], [-4.618, -4.618, -1.633], [-7.696, -7.696, -1.633], [-1.539, -4.618, -1.633], [-1.539, -1.539, -1.633], [-4.618, -1.539, -1.633], [-4.618, -6.157, -0.544], [-4.618, -3.079, -0.544], [-7.696, -6.157, -0.544], [-1.539, -3.079, -0.544], [-1.539, 0.0, -0.544], [-4.618, 0.0, -0.544], [-3.079, -9.236, 0.544], [-3.079, -6.157, 0.544], [-6.157, -9.236, 0.544], [-6.157, -6.157, 0.544], [-6.157, -3.079, 0.544], [-3.079, -3.079, 0.544], [-3.079, -7.696, 1.633], [-3.079, -4.618, 1.633], [-6.157, -7.696, 1.633], [-6.157, -4.618, 1.633], [-6.157, -1.539, 1.633], [-3.079, -1.539, 1.633], [-4.618, -1.539, 2.721], [-7.696, -7.696, 2.721], [-1.539, -1.539, 2.721], [-4.618, -7.696, 2.721], [-4.618, -4.618, 2.721], [-1.539, -4.618, 2.721], [-7.696, -9.236, 3.81], [-7.696, -6.157, 3.81], [-4.618, -9.236, 3.81], [-4.618, -6.157, 3.81], [-4.618, -3.079, 3.81], [-1.539, -3.079, 3.81], [-3.08, -3.085, 4.901], [-6.156, -9.233, 4.902], [-6.156, -3.084, 4.902], [-3.08, -9.234, 4.902], [-3.078, -6.158, 4.899], [-6.157, -6.158, 4.9], [-3.079, -1.542, 5.983], [-6.157, -1.542, 5.986], [-6.157, -7.69, 5.996], [-3.079, -4.628, 5.996], [-3.081, -7.69, 5.996], [-6.154, -4.627, 5.997], [-4.617, -1.541, 7.07], [-1.541, -1.546, 7.07], [-7.698, -7.696, 7.086], [-7.696, -4.625, 7.086], [-4.62, -7.686, 7.093], [-4.616, -4.634, 7.094], [-4.624, -9.237, 8.15], [-4.612, -3.085, 8.153], [-7.699, -9.238, 8.161], [-1.538, -3.085, 8.163], [-7.697, -6.161, 8.191], [-4.618, -6.161, 8.229], [-0.016, -0.017, 9.237], [-6.143, -3.073, 9.24], [-3.073, -0.017, 9.243], [-3.084, -3.071, 9.247], [-3.05, -6.167, 9.314], [-6.188, -6.158, 9.313], [-6.158, -1.545, 10.302], [-3.076, -1.543, 10.317], [-3.078, -7.738, 10.367], [-6.164, -4.59, 10.373], [-6.182, -7.729, 10.378], [-3.056, -4.598, 10.386], [-7.709, -8.166, 11.427], [-4.625, -1.426, 11.413], [-1.529, -1.651, 11.426], [-1.53, -4.155, 11.432], [-4.633, -7.701, 11.427], [-4.61, -4.643, 11.431], [-4.649, -3.112, 13.235], [-4.524, -9.194, 13.276], [-4.618, -6.197, 13.274], [-6.907, -4.683, 13.91], [-8.454, -7.605, 13.898], [-3.052, -1.539, 14.703], [-6.032, -1.458, 14.919], [-3.653, -4.725, 15.295], [-5.572, -7.732, 15.354], [-7.692, -6.303, 16.244], [-1.511, -3.282, 16.224], [-5.612, -4.699, 17.431], [-3.192, -1.446, 17.749], [-3.495, -7.734, 17.565], [-6.649, -7.738, 18.475], [-6.312, -1.498, 18.024], [-2.559, -4.672, 18.491], [-4.65, -3.05, 19.58], [-4.642, -6.208, 19.619], [-6.72, -4.621, 20.66], [-8.848, -7.776, 20.856], [-2.777, -1.45, 20.94], [-5.84, -1.488, 21.648], [-5.747, -7.723, 21.757], [-3.633, -4.621, 21.781], [-1.592, -3.07, 22.949], [-7.726, -6.206, 22.936], [-5.631, -4.664, 23.936], [-3.517, -1.439, 24.165], [-3.499, -7.793, 24.178], [-6.635, -7.753, 25.024], [-6.602, -1.498, 24.958], [-2.529, -4.644, 25.069]]}}, {"contact_face": "(110)", "contact_strains_percent": [-0.2, -5.8], "area_angstrom2": 56.9, "formula": "C54Pd14Si60Sn29", "electron_barrier_eV": 0.53, "hole_barrier_eV": 1.69, "interface_energy_J_per_m2": 1.42, "rough_electron_barriers_at_the_semiconductors_upper_and_lower_faces_from_the_field_in_its_middle_eV": [0.64, 0.42], "k_mesh": [4, 4, 1], "largest_force_eV_per_angstrom": 0.062, "relaxation_settled": true, "thickest_mixed_layer_angstrom": 0.0, "contact_atoms": 43, "contact_atoms_over_3.6_angstrom_from_the_semiconductors": 31, "structure_from_the_learned_potential": {"lattice_angstrom": [[6.157, 0.0, 0.0], [0.0, 9.236, 0.0], [0.598, -2.911, 38.572]], "species": ["Pd", "Sn", "Sn", "Pd", "Sn", "Sn", "Sn", "Sn", "Pd", "Pd", "Pd", "Si", "Si", "Si", "Si", "Si", "Si", "C", "C", "C", "C", "C", "C", "Si", "Si", "Si", "Si", "Si", "Si", "C", "C", "C", "C", "C", "C", "Si", "Si", "Si", "Si", "Si", "Si", "C", "C", "C", "C", "C", "C", "Si", "Si", "Si", "Si", "Si", "Si", "C", "C", "C", "C", "C", "C", "Si", "Si", "Si", "Si", "Si", "Si", "C", "C", "C", "C", "C", "C", "Si", "Si", "Si", "Si", "Si", "Si", "C", "C", "C", "C", "C", "C", "Si", "Si", "Si", "Si", "Si", "Si", "C", "C", "C", "C", "C", "C", "Si", "Si", "Si", "Si", "Si", "Si", "C", "C", "C", "C", "C", "C", "Si", "Si", "Si", "Si", "Si", "Si", "C", "C", "C", "C", "C", "C", "Si", "Si", "Si", "Si", "Si", "Si", "Pd", "Pd", "Pd", "Sn", "Sn", "Sn", "Sn", "Sn", "Sn", "Pd", "Sn", "Pd", "Sn", "Sn", "Sn", "Sn", "Pd", "Sn", "Sn", "Pd", "Sn", "Sn", "Sn", "Sn", "Pd", "Sn", "Sn", "Pd", "Sn", "Sn", "Sn", "Sn"], "cartesian_positions_angstrom": [[2.807, 3.438, -15.559], [0.58, 7.932, -14.921], [4.579, 1.609, -14.588], [2.63, 6.148, -14.328], [1.404, 1.433, -14.383], [0.242, 5.207, -13.01], [3.195, 8.075, -12.503], [3.137, 4.289, -12.325], [3.081, 1.562, -12.217], [0.024, 7.775, -12.171], [6.094, 1.564, -12.138], [1.52, 1.545, -10.401], [4.595, 1.548, -10.369], [1.238, 4.609, -10.325], [1.525, 7.705, -10.341], [4.932, 4.617, -10.317], [4.689, 7.702, -10.318], [1.542, 6.163, -9.27], [1.542, 0.017, -9.268], [1.523, 3.063, -9.269], [4.63, 6.162, -9.259], [4.613, 3.074, -9.258], [4.614, 0.016, -9.256], [3.083, 6.152, -8.188], [3.069, 3.089, -8.19], [3.075, 0.008, -8.172], [0.004, 0.013, -8.17], [6.153, 3.065, -8.162], [0.01, 6.169, -8.153], [3.078, 7.696, -7.094], [3.075, 1.548, -7.089], [3.076, 4.621, -7.092], [0.002, 7.71, -7.08], [0.0, 4.618, -7.083], [6.155, 1.537, -7.072], [4.615, 7.699, -5.992], [4.615, 4.619, -5.992], [1.543, 7.699, -5.99], [1.541, 4.62, -5.991], [4.612, 1.541, -5.989], [1.541, 1.542, -5.987], [1.54, 3.082, -4.902], [1.54, 6.159, -4.903], [1.542, 0.001, -4.902], [4.616, 3.081, -4.903], [4.617, 6.159, -4.904], [4.615, 0.001, -4.902], [3.079, 0.0, -3.81], [3.079, 3.079, -3.81], [3.079, 6.157, -3.81], [6.157, 0.0, -3.81], [6.157, 3.079, -3.81], [6.157, 6.157, -3.81], [3.079, 1.539, -2.721], [3.079, 4.618, -2.721], [3.079, 7.696, -2.721], [6.157, 1.539, -2.721], [6.157, 4.618, -2.721], [6.157, 7.696, -2.721], [4.618, 7.696, -1.633], [4.618, 1.539, -1.633], [4.618, 4.618, -1.633], [1.539, 7.696, -1.633], [1.539, 1.539, -1.633], [1.539, 4.618, -1.633], [4.618, 0.0, -0.544], [4.618, 3.079, -0.544], [4.618, 6.157, -0.544], [1.539, 0.0, -0.544], [1.539, 3.079, -0.544], [1.539, 6.157, -0.544], [0.0, 6.157, 0.544], [0.0, 0.0, 0.544], [0.0, 3.079, 0.544], [3.079, 6.157, 0.544], [3.079, 0.0, 0.544], [3.079, 3.079, 0.544], [0.0, 7.696, 1.633], [0.0, 1.539, 1.633], [0.0, 4.618, 1.633], [3.079, 7.696, 1.633], [3.079, 1.539, 1.633], [3.079, 4.618, 1.633], [1.539, 4.618, 2.721], [1.539, 7.696, 2.721], [1.539, 1.539, 2.721], [4.618, 4.618, 2.721], [4.618, 7.696, 2.721], [4.618, 1.539, 2.721], [1.539, 6.157, 3.81], [1.539, 0.0, 3.81], [1.539, 3.079, 3.81], [4.618, 6.157, 3.81], [4.618, 0.0, 3.81], [4.618, 3.079, 3.81], [3.077, 3.073, 4.897], [3.077, 6.161, 4.896], [3.076, -0.002, 4.899], [6.159, 3.066, 4.901], [6.159, 6.164, 4.893], [6.16, 0.003, 4.907], [0.003, 4.616, 5.961], [3.073, 4.619, 5.974], [3.074, 7.701, 5.997], [3.077, 1.53, 5.995], [0.005, 7.703, 6.0], [0.006, 1.531, 6.026], [4.628, 4.623, 7.035], [1.526, 4.624, 7.052], [4.616, 7.696, 7.08], [1.542, 7.689, 7.1], [4.6, 1.527, 7.099], [1.565, 1.529, 7.117], [4.618, 6.152, 8.128], [4.602, 3.086, 8.13], [1.556, 3.097, 8.162], [1.519, 6.141, 8.168], [4.606, 9.226, 8.21], [1.573, 9.222, 8.232], [6.148, 3.082, 9.171], [3.088, 5.942, 9.231], [3.097, 3.474, 9.234], [6.127, 6.162, 9.254], [0.003, 9.198, 9.276], [3.107, 9.059, 9.373], [5.717, 4.528, 10.948], [0.018, 7.69, 11.088], [3.193, 7.372, 11.109], [3.117, 1.779, 11.241], [0.174, 1.653, 11.5], [1.509, 5.552, 12.274], [4.344, 5.353, 13.114], [4.676, 8.296, 13.452], [1.615, 8.399, 13.524], [0.133, 3.6, 13.801], [4.168, 1.916, 14.05], [0.214, 6.422, 14.868], [1.266, 1.603, 15.284], [2.318, 4.7, 15.248], [5.375, 4.298, 16.358], [4.4, 7.512, 16.477], [3.268, 2.655, 16.937], [1.326, 7.204, 17.259], [5.339, 0.942, 17.472], [3.311, 5.403, 17.961], [2.251, 0.558, 18.394], [1.184, 3.715, 18.458], [4.241, 3.314, 19.612], [5.375, 6.43, 19.495], [0.218, 1.614, 19.997], [2.279, 6.085, 20.482], [4.4, 9.018, 20.592], [0.207, 4.355, 21.1], [1.305, 8.767, 21.446], [2.268, 2.619, 21.713], [5.469, 2.229, 22.884], [4.313, 5.35, 22.684]]}, "structure_relaxed_in_r2scan": {"lattice_angstrom": [[6.157, 0.0, 0.0], [0.0, 9.236, 0.0], [0.685, -2.982, 38.486]], "species": ["Pd", "Sn", "Sn", "Pd", "Sn", "Sn", "Sn", "Sn", "Pd", "Pd", "Pd", "Si", "Si", "Si", "Si", "Si", "Si", "C", "C", "C", "C", "C", "C", "Si", "Si", "Si", "Si", "Si", "Si", "C", "C", "C", "C", "C", "C", "Si", "Si", "Si", "Si", "Si", "Si", "C", "C", "C", "C", "C", "C", "Si", "Si", "Si", "Si", "Si", "Si", "C", "C", "C", "C", "C", "C", "Si", "Si", "Si", "Si", "Si", "Si", "C", "C", "C", "C", "C", "C", "Si", "Si", "Si", "Si", "Si", "Si", "C", "C", "C", "C", "C", "C", "Si", "Si", "Si", "Si", "Si", "Si", "C", "C", "C", "C", "C", "C", "Si", "Si", "Si", "Si", "Si", "Si", "C", "C", "C", "C", "C", "C", "Si", "Si", "Si", "Si", "Si", "Si", "C", "C", "C", "C", "C", "C", "Si", "Si", "Si", "Si", "Si", "Si", "Pd", "Pd", "Pd", "Sn", "Sn", "Sn", "Sn", "Sn", "Sn", "Pd", "Sn", "Pd", "Sn", "Sn", "Sn", "Sn", "Pd", "Sn", "Sn", "Pd", "Sn", "Sn", "Sn", "Sn", "Pd", "Sn", "Sn", "Pd", "Sn", "Sn", "Sn", "Sn"], "cartesian_positions_angstrom": [[2.638, 3.452, -15.522], [0.442, 7.869, -14.916], [4.58, 1.658, -14.61], [2.61, 6.168, -14.313], [1.438, 1.318, -14.398], [0.166, 5.062, -12.947], [3.168, 8.028, -12.436], [3.103, 4.321, -12.327], [3.084, 1.566, -12.241], [0.031, 7.703, -12.234], [6.118, 1.568, -12.186], [1.514, 1.541, -10.405], [4.623, 1.545, -10.386], [1.292, 4.601, -10.297], [1.461, 7.704, -10.351], [4.901, 4.615, -10.298], [4.753, 7.706, -10.337], [1.544, 6.162, -9.268], [1.54, 0.012, -9.274], [1.527, 3.056, -9.259], [4.635, 6.166, -9.266], [4.621, 3.07, -9.262], [4.624, 0.013, -9.268], [3.086, 6.154, -8.19], [3.076, 3.085, -8.189], [3.08, 0.001, -8.189], [0.005, 0.015, -8.174], [6.156, 3.059, -8.157], [0.01, 6.169, -8.148], [3.08, 7.694, -7.096], [3.08, 1.542, -7.092], [3.08, 4.621, -7.091], [0.004, 7.708, -7.077], [0.002, 4.616, -7.079], [6.157, 1.535, -7.066], [4.616, 7.699, -5.993], [4.616, 4.618, -5.991], [1.546, 7.698, -5.992], [1.544, 4.619, -5.991], [4.613, 1.539, -5.988], [1.546, 1.54, -5.989], [1.542, 3.08, -4.901], [1.54, 6.158, -4.902], [1.543, 0.0, -4.901], [4.617, 3.079, -4.901], [4.617, 6.159, -4.903], [4.615, -0.001, -4.9], [3.079, 0.0, -3.81], [3.079, 3.079, -3.81], [3.079, 6.157, -3.81], [6.157, 0.0, -3.81], [6.157, 3.079, -3.81], [6.157, 6.157, -3.81], [3.079, 1.539, -2.721], [3.079, 4.618, -2.721], [3.079, 7.696, -2.721], [6.157, 1.539, -2.721], [6.157, 4.618, -2.721], [6.157, 7.696, -2.721], [4.618, 7.696, -1.633], [4.618, 1.539, -1.633], [4.618, 4.618, -1.633], [1.539, 7.696, -1.633], [1.539, 1.539, -1.633], [1.539, 4.618, -1.633], [4.618, 0.0, -0.544], [4.618, 3.079, -0.544], [4.618, 6.157, -0.544], [1.539, 0.0, -0.544], [1.539, 3.079, -0.544], [1.539, 6.157, -0.544], [0.0, 6.157, 0.544], [0.0, 0.0, 0.544], [0.0, 3.079, 0.544], [3.079, 6.157, 0.544], [3.079, 0.0, 0.544], [3.079, 3.079, 0.544], [0.0, 7.696, 1.633], [0.0, 1.539, 1.633], [0.0, 4.618, 1.633], [3.079, 7.696, 1.633], [3.079, 1.539, 1.633], [3.079, 4.618, 1.633], [1.539, 4.618, 2.721], [1.539, 7.696, 2.721], [1.539, 1.539, 2.721], [4.618, 4.618, 2.721], [4.618, 7.696, 2.721], [4.618, 1.539, 2.721], [1.539, 6.157, 3.81], [1.539, 0.0, 3.81], [1.539, 3.079, 3.81], [4.618, 6.157, 3.81], [4.618, 0.0, 3.81], [4.618, 3.079, 3.81], [3.077, 3.076, 4.901], [3.077, 6.161, 4.899], [3.076, -0.002, 4.902], [6.159, 3.066, 4.904], [6.159, 6.165, 4.894], [6.16, 0.003, 4.91], [0.003, 4.618, 5.958], [3.074, 4.621, 5.98], [3.074, 7.698, 5.996], [3.077, 1.533, 5.993], [0.003, 7.702, 5.997], [0.006, 1.532, 6.026], [4.634, 4.629, 7.04], [1.521, 4.631, 7.058], [4.616, 7.692, 7.083], [1.54, 7.687, 7.102], [4.596, 1.53, 7.101], [1.568, 1.533, 7.118], [4.625, 6.152, 8.133], [4.607, 3.094, 8.133], [1.556, 3.101, 8.166], [1.512, 6.145, 8.173], [4.604, 9.224, 8.204], [1.574, 9.222, 8.226], [6.148, 3.099, 9.18], [3.085, 5.964, 9.228], [3.1, 3.486, 9.232], [6.123, 6.178, 9.287], [0.003, 9.187, 9.269], [3.105, 9.044, 9.363], [5.819, 4.506, 10.994], [-0.011, 7.753, 11.115], [3.221, 7.397, 11.108], [3.04, 1.758, 11.178], [0.158, 1.633, 11.451], [1.505, 5.673, 12.335], [4.409, 5.435, 13.131], [4.703, 8.359, 13.517], [1.622, 8.425, 13.59], [0.209, 3.7, 13.858], [4.251, 2.029, 13.791], [0.248, 6.462, 14.961], [1.367, 1.644, 15.302], [2.397, 4.689, 15.212], [5.379, 4.29, 16.369], [4.35, 7.571, 16.47], [3.275, 2.659, 17.058], [1.278, 7.224, 17.336], [5.384, 0.962, 17.38], [3.286, 5.406, 17.861], [2.245, 0.538, 18.401], [1.146, 3.675, 18.437], [4.192, 3.321, 19.661], [5.332, 6.435, 19.467], [0.183, 1.567, 19.97], [2.201, 6.079, 20.411], [4.337, 8.999, 20.547], [0.166, 4.308, 21.026], [1.158, 8.676, 21.494], [2.228, 2.578, 21.676], [5.485, 2.032, 22.848], [4.286, 5.32, 22.646]]}}, {"contact_face": "(100)", "contact_strains_percent": [6.2, 5.3], "area_angstrom2": 47.4, "formula": "C50Pd11Si55Sn23", "electron_barrier_eV": 0.54, "hole_barrier_eV": 1.68, "interface_energy_J_per_m2": 1.39, "rough_electron_barriers_at_the_semiconductors_upper_and_lower_faces_from_the_field_in_its_middle_eV": [0.75, 0.34], "k_mesh": [4, 4, 1], "largest_force_eV_per_angstrom": 0.054, "relaxation_settled": true, "thickest_mixed_layer_angstrom": 0.0, "contact_atoms": 34, "contact_atoms_over_3.6_angstrom_from_the_semiconductors": 23, "structure_from_the_learned_potential": {"lattice_angstrom": [[3.079, 6.157, 0.0], [-6.157, 3.079, 0.0], [2.546, -0.33, 40.617]], "species": ["Sn", "Sn", "Sn", "Pd", "Pd", "Si", "Si", "Si", "Si", "Si", "C", "C", "C", "C", "C", "Si", "Si", "Si", "Si", "Si", "C", "C", "C", "C", "C", "Si", "Si", "Si", "Si", "Si", "C", "C", "C", "C", "C", "Si", "Si", "Si", "Si", "Si", "C", "C", "C", "C", "C", "Si", "Si", "Si", "Si", "Si", "C", "C", "C", "C", "C", "Si", "Si", "Si", "Si", "Si", "C", "C", "C", "C", "C", "Si", "Si", "Si", "Si", "Si", "C", "C", "C", "C", "C", "Si", "Si", "Si", "Si", "Si", "C", "C", "C", "C", "C", "Si", "Si", "Si", "Si", "Si", "C", "C", "C", "C", "C", "Si", "Si", "Si", "Si", "Si", "C", "C", "C", "C", "C", "Si", "Si", "Si", "Si", "Si", "Pd", "Pd", "Pd", "Sn", "Sn", "Sn", "Sn", "Pd", "Pd", "Sn", "Sn", "Sn", "Sn", "Sn", "Sn", "Sn", "Sn", "Pd", "Pd", "Sn", "Sn", "Sn", "Sn", "Pd", "Pd", "Sn", "Sn", "Sn", "Sn"], "cartesian_positions_angstrom": [[0.258, 5.167, -12.894], [-0.184, 1.19, -12.556], [-2.945, 4.437, -12.272], [-3.046, 1.654, -12.224], [-3.152, 7.687, -12.202], [-1.533, 7.697, -10.428], [-4.764, 4.623, -10.341], [1.437, 4.615, -10.347], [-1.207, 4.624, -10.312], [-1.646, 1.558, -10.303], [-4.638, 3.075, -9.285], [-1.519, 6.176, -9.279], [1.526, 3.071, -9.264], [1.529, 6.162, -9.252], [-1.519, 3.092, -9.244], [-3.067, 6.151, -8.198], [-3.087, 3.099, -8.186], [3.072, 6.154, -8.175], [-0.003, 6.174, -8.156], [0.004, 3.072, -8.144], [-3.079, 7.69, -7.098], [-3.081, 4.626, -7.093], [-3.08, 1.56, -7.087], [0.0, 4.625, -7.078], [0.001, 1.53, -7.076], [-1.541, 7.7, -5.994], [1.543, 4.618, -5.99], [-1.541, 4.621, -5.99], [-4.616, 4.618, -5.988], [-1.541, 1.544, -5.987], [-4.618, 3.079, -4.903], [1.54, 3.08, -4.902], [1.539, 6.158, -4.904], [-1.54, 3.083, -4.902], [-1.54, 6.161, -4.905], [0.0, 6.157, -3.81], [-3.079, 3.079, -3.81], [-3.079, 6.157, -3.81], [0.0, 0.0, -3.81], [0.0, 3.079, -3.81], [-3.079, 1.539, -2.721], [-3.079, 4.618, -2.721], [-3.079, 7.696, -2.721], [0.0, 1.539, -2.721], [0.0, 4.618, -2.721], [1.539, 4.618, -1.633], [-1.539, 1.539, -1.633], [-1.539, 4.618, -1.633], [-1.539, 7.696, -1.633], [-4.618, 4.618, -1.633], [1.539, 6.157, -0.544], [-1.539, 3.079, -0.544], [-1.539, 6.157, -0.544], [-4.618, 3.079, -0.544], [1.539, 3.079, -0.544], [-3.079, 6.157, 0.544], [0.0, 0.0, 0.544], [0.0, 3.079, 0.544], [0.0, 6.157, 0.544], [-3.079, 3.079, 0.544], [-3.079, 7.696, 1.633], [0.0, 1.539, 1.633], [0.0, 4.618, 1.633], [-3.079, 1.539, 1.633], [-3.079, 4.618, 1.633], [-1.539, 4.618, 2.721], [-1.539, 7.696, 2.721], [-4.618, 4.618, 2.721], [1.539, 4.618, 2.721], [-1.539, 1.539, 2.721], [-1.539, 6.157, 3.81], [-4.618, 3.079, 3.81], [1.539, 3.079, 3.81], [1.539, 6.157, 3.81], [-1.539, 3.079, 3.81], [0.0, 3.078, 4.899], [0.0, 6.156, 4.899], [-3.078, 3.077, 4.899], [-3.078, 6.156, 4.899], [0.001, -0.002, 4.899], [0.0, 1.538, 5.988], [-3.076, 4.617, 5.989], [-0.003, 7.695, 5.99], [0.002, 4.617, 5.99], [-3.08, 7.695, 5.991], [-1.541, 1.534, 7.076], [-4.616, 4.615, 7.076], [-1.536, 4.616, 7.08], [-1.542, 7.692, 7.082], [1.54, 4.614, 7.084], [-1.533, 3.073, 8.161], [-4.629, 3.078, 8.168], [1.528, 6.155, 8.174], [-4.604, 6.149, 8.174], [-1.534, 6.153, 8.181], [-3.08, 3.069, 9.241], [0.012, 3.067, 9.252], [3.062, 6.16, 9.261], [-3.065, 6.148, 9.276], [-0.003, 6.156, 9.285], [0.008, 4.596, 10.347], [-3.064, 4.592, 10.344], [-3.079, 7.703, 10.351], [-3.081, 1.553, 10.354], [-0.013, 1.539, 10.357], [-4.617, 4.504, 11.41], [1.545, 4.582, 11.432], [-1.534, 4.392, 11.453], [-1.541, 7.836, 11.458], [-1.555, 1.747, 11.474], [-1.373, 6.094, 13.126], [-4.443, 6.152, 13.21], [1.43, 6.13, 13.216], [-5.306, 3.696, 13.972], [-2.751, 2.212, 14.269], [-0.324, 4.108, 14.682], [-2.903, 6.915, 15.21], [-0.37, 6.509, 16.153], [-4.934, 5.309, 16.2], [-4.902, 2.728, 17.288], [-2.361, 4.851, 17.482], [-1.35, 1.913, 17.194], [1.262, 4.758, 17.488], [-4.126, 1.975, 20.122], [-0.508, 1.496, 20.11], [-0.058, 5.121, 20.167], [-3.637, 5.578, 20.118], [-3.587, 8.139, 21.428], [-2.066, 3.496, 21.424], [-4.67, 3.617, 22.85], [0.481, 3.512, 22.861], [-2.034, 6.168, 22.858], [-2.092, 0.96, 22.84], [-3.625, 8.272, 24.382], [-2.102, 3.642, 24.345], [-3.761, 5.643, 25.557], [-4.019, 1.95, 25.558], [-0.128, 5.182, 25.619], [-0.6, 1.625, 25.704]]}, "structure_relaxed_in_r2scan": {"lattice_angstrom": [[3.079, 6.157, 0.0], [-6.157, 3.079, 0.0], [2.458, -0.073, 40.714]], "species": ["Sn", "Sn", "Sn", "Pd", "Pd", "Si", "Si", "Si", "Si", "Si", "C", "C", "C", "C", "C", "Si", "Si", "Si", "Si", "Si", "C", "C", "C", "C", "C", "Si", "Si", "Si", "Si", "Si", "C", "C", "C", "C", "C", "Si", "Si", "Si", "Si", "Si", "C", "C", "C", "C", "C", "Si", "Si", "Si", "Si", "Si", "C", "C", "C", "C", "C", "Si", "Si", "Si", "Si", "Si", "C", "C", "C", "C", "C", "Si", "Si", "Si", "Si", "Si", "C", "C", "C", "C", "C", "Si", "Si", "Si", "Si", "Si", "C", "C", "C", "C", "C", "Si", "Si", "Si", "Si", "Si", "C", "C", "C", "C", "C", "Si", "Si", "Si", "Si", "Si", "C", "C", "C", "C", "C", "Si", "Si", "Si", "Si", "Si", "Pd", "Pd", "Pd", "Sn", "Sn", "Sn", "Sn", "Pd", "Pd", "Sn", "Sn", "Sn", "Sn", "Sn", "Sn", "Sn", "Sn", "Pd", "Pd", "Sn", "Sn", "Sn", "Sn", "Pd", "Pd", "Sn", "Sn", "Sn", "Sn"], "cartesian_positions_angstrom": [[0.326, 5.106, -12.92], [-0.228, 1.228, -12.544], [-2.901, 4.346, -12.289], [-3.067, 1.595, -12.218], [-3.152, 7.74, -12.181], [-1.542, 7.694, -10.414], [-4.728, 4.617, -10.339], [1.422, 4.622, -10.331], [-1.185, 4.63, -10.304], [-1.67, 1.553, -10.294], [-4.637, 3.07, -9.28], [-1.521, 6.175, -9.272], [1.527, 3.067, -9.26], [1.533, 6.167, -9.239], [-1.518, 3.091, -9.244], [-3.068, 6.148, -8.196], [-3.087, 3.1, -8.185], [3.075, 6.153, -8.169], [-0.004, 6.176, -8.149], [0.004, 3.064, -8.141], [-3.079, 7.687, -7.092], [-3.081, 4.624, -7.087], [-3.079, 1.56, -7.08], [-0.001, 4.621, -7.075], [0.002, 1.529, -7.068], [-1.542, 7.7, -5.992], [1.542, 4.617, -5.99], [-1.542, 4.619, -5.988], [-4.615, 4.617, -5.985], [-1.541, 1.543, -5.984], [-4.618, 3.078, -4.9], [1.54, 3.079, -4.901], [1.539, 6.157, -4.902], [-1.54, 3.081, -4.9], [-1.54, 6.159, -4.904], [0.0, 6.157, -3.81], [-3.079, 3.079, -3.81], [-3.079, 6.157, -3.81], [0.0, 0.0, -3.81], [0.0, 3.079, -3.81], [-3.079, 1.539, -2.721], [-3.079, 4.618, -2.721], [-3.079, 7.696, -2.721], [0.0, 1.539, -2.721], [0.0, 4.618, -2.721], [1.539, 4.618, -1.633], [-1.539, 1.539, -1.633], [-1.539, 4.618, -1.633], [-1.539, 7.696, -1.633], [-4.618, 4.618, -1.633], [1.539, 6.157, -0.544], [-1.539, 3.079, -0.544], [-1.539, 6.157, -0.544], [-4.618, 3.079, -0.544], [1.539, 3.079, -0.544], [-3.079, 6.157, 0.544], [0.0, 0.0, 0.544], [0.0, 3.079, 0.544], [0.0, 6.157, 0.544], [-3.079, 3.079, 0.544], [-3.079, 7.696, 1.633], [0.0, 1.539, 1.633], [0.0, 4.618, 1.633], [-3.079, 1.539, 1.633], [-3.079, 4.618, 1.633], [-1.539, 4.618, 2.721], [-1.539, 7.696, 2.721], [-4.618, 4.618, 2.721], [1.539, 4.618, 2.721], [-1.539, 1.539, 2.721], [-1.539, 6.157, 3.81], [-4.618, 3.079, 3.81], [1.539, 3.079, 3.81], [1.539, 6.157, 3.81], [-1.539, 3.079, 3.81], [-0.001, 3.078, 4.9], [0.0, 6.156, 4.9], [-3.079, 3.078, 4.9], [-3.079, 6.156, 4.9], [0.001, -0.002, 4.9], [0.0, 1.537, 5.986], [-3.076, 4.617, 5.987], [-0.004, 7.695, 5.988], [0.001, 4.616, 5.988], [-3.08, 7.694, 5.989], [-1.542, 1.534, 7.074], [-4.616, 4.616, 7.075], [-1.536, 4.618, 7.079], [-1.543, 7.692, 7.082], [1.538, 4.614, 7.082], [-1.531, 3.074, 8.154], [-4.628, 3.079, 8.162], [1.523, 6.154, 8.167], [-4.604, 6.15, 8.17], [-1.538, 6.154, 8.179], [-3.075, 3.071, 9.232], [0.011, 3.073, 9.246], [3.056, 6.16, 9.249], [-3.067, 6.146, 9.28], [-0.007, 6.155, 9.285], [0.004, 4.597, 10.347], [-3.062, 4.588, 10.34], [-3.082, 7.709, 10.344], [-3.076, 1.555, 10.343], [-0.018, 1.538, 10.336], [-4.624, 4.476, 11.382], [1.544, 4.587, 11.414], [-1.536, 4.422, 11.47], [-1.539, 7.857, 11.436], [-1.545, 1.73, 11.459], [-1.344, 6.177, 13.158], [-4.515, 6.14, 13.183], [1.509, 6.102, 13.259], [-5.228, 3.714, 13.963], [-2.728, 2.147, 14.215], [-0.426, 4.095, 14.617], [-2.989, 7.138, 15.096], [-0.458, 6.486, 16.055], [-4.953, 5.386, 16.137], [-4.811, 2.755, 17.254], [-2.399, 4.889, 17.39], [-1.355, 1.87, 17.208], [1.187, 4.775, 17.441], [-4.102, 1.968, 20.108], [-0.514, 1.455, 20.118], [0.062, 5.101, 20.175], [-3.543, 5.505, 20.116], [-3.529, 8.07, 21.528], [-2.026, 3.449, 21.483], [-4.656, 3.568, 22.899], [0.506, 3.478, 22.839], [-1.947, 6.136, 22.845], [-2.054, 0.965, 22.91], [-3.628, 8.387, 24.487], [-2.106, 3.692, 24.37], [-3.787, 5.678, 25.522], [-4.008, 2.006, 25.681], [-0.148, 5.268, 25.632], [-0.624, 1.722, 25.774]]}}], "notes_on_the_results": {"notes": ["the search could add or remove atoms at the chemical potentials given, as if from a reservoir, and the interface energy includes what that gained; had the two crystals been their only source, with pure elements left over, the same cells would give 2.00 J/m², or less if those elements reacted in turn"]}, "run_times": ["structure search with the learned potential PET-MAD, 4 runs (113 to 171 atoms): 538 to 1,288 s each on 16 vCPUs (AMD EPYC).", "r²SCAN relaxation in our DFT code, 4 runs (113 to 171 atoms): 177 to 317 s each on 16 vCPUs (Intel Xeon).", "r²SCAN single point in our DFT code (113 atoms): 201 s on 16 vCPUs (AMD EPYC).", "r²SCAN single point in our DFT code, 3 runs (139 to 171 atoms): 125 to 318 s each on 16 vCPUs (AMD EPYC, Intel Xeon)."]}